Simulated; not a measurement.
{"series": "Guests put into the same voids of amorphous WN, in which only the guest changes", "guest": "Bi", "host": "amorphous WN", "what": "One extra Bi atom, put in turn into each cell's roomiest void and the roomiest that lies 4.5 Å or more from that, and the lowest way that was found out of the place in which it comes to rest. That can be the site of a host atom, which it has pushed away. These are single hops, often uphill or with neighbours moving too, and not a path across the film.", "method": "Plane-wave PAW DFT in our DFT code, in neutral cells at the host's own lattice, with a Gaussian smearing of 0.1 eV and no vibrational terms. r²SCAN relaxed the atoms to about 0.025 eV/Å, and ran climbing-image elastic bands to 0.06, at the one k-point (¼, ¼, ¼) and without the program's default test that a top has only one unstable direction. Its energies are single points with a search for lower electronic states, on a shifted 2×2×2 mesh, with a smooth cutoff centred on 510 eV, and are extrapolated to no smearing. PBEsol and RPBE have the same structures, scaled to the host's volume in that functional, with no relaxation or search of their own, so a very low barrier can come out negative. They start from r²SCAN's state, or for a foreign guest from V to Ni afresh, with a moment on it.", "search": "The learned potential PET-MAD-S 1.6 let the guest fall, up to six times, to any lower state that it found within 2 Å or behind a barrier under 0.3 eV. It then pulled it in up to 16 directions until it rested in a well 2 Å or more away, and relaxed up to six of those paths. r²SCAN ran up to four of the lowest. From r²SCAN's start, another learned potential then made bands to up to 32 points around the guest, and r²SCAN ran up to three of the lowest. Where r²SCAN met a lower start, both searches proposed again from there, for up to six rounds in all. r²SCAN's lowest band from the last start that moves the guest 1.8 Å or more is given, with any that ends in a well preferred.", "definitions": "The solution energy is the cell's with the guest, less the host's and that of an atom of the guest's element. Where the host relaxed to a lower state once the guest was taken out, that state is the reference (host_settled_by_eV). The barrier is the path's top over its start, and the top over the element is the sum of those two. Any settling of the glass along the path counts in its top and end. Where the guest's resting place includes the chief moves of a still lower state, which the same cell reached once a guest was taken out in another run, that one is the reference (host_settled_in_another_run_by_eV). An element's reference is its crystal, relaxed in each functional: rhombohedral Bi. A rate is (kT/h) exp(−barrier/kT), with that prefactor assumed, for a guest that is already at the start. It ignores the hop back, and so is no rate of diffusion. Neighbours lie within 0.45 Å of the sum of the two covalent radii. Charges and volumes are Bader's, and are null where the program warned of unstable basins at or beside the guest, and for Be, whose charges proved erratic. Moments are Hirshfeld's, and in a host that is otherwise no magnet a small one on the cell alone may be an artefact. atoms_near lists those within 3.6 Å of the guest, by their x, y and z from it in Å. band is at the one k-point, and gives each image's distance of the guest from its start in Å, and its energy in eV. Of the other bands, an unfinished one was usually stopped as too high, so its top is no saddle, and one to no well ends under 0.05 eV below its top. band's_warnings are the program's own codes. estimated_change_at_a_relaxed_volume_eV comes from the pressures and the bulk modulus, and isn't included in any value.", "lab_check": "This missed its check. It rests on three loose measurements of Cu's activation energy, with a mark of 25% on average. The last probably includes the energy of solution, and our mean top over the element is 58% under it. We found no value that we could use for amorphous Ta–N, Ta–Si–N, Ti–Si–N, W–N or a carbide. In 32 scored cases in metallic glasses the same barrier was on average 53% off, and too low in all. So these single hops' barriers and rates shouldn't be taken for those of long-range diffusion. No solution energy was checked.", "known_errors": "Sites differ, so in nitrides and carbides a case's mean solution energy has a standard error of about 0.24 eV (34% of its typical size), and its mean barrier one of 0.23 eV (18%). In other hosts those are 0.16 eV (26%) and 0.18 eV (16%). A missed path leaves a barrier too high, and a missed site leaves a solution energy too high and usually its barrier too low. A settling of the glass that no run exposed counts as binding, and leaves a solution energy too low. The later rounds of the search lowered the first round's top by over 0.1 eV in 161 of 791 voids. In 5% of hops the motion across the top is chiefly the host's, so the barrier of the guest's own step may differ. In 15 cases, a search twice as hard from another seed moved 90 solution energies by a mean of 0.24 eV (31% of their mean size): 22 down and 14 up by over 0.1 eV, and at worst by 2.0. It moved 88 barriers by a mean of 0.29 eV (22% of their mean size): 22 down and 24 up by over 0.1 eV, and at worst by 2.5. It moved those 15 cases' mean barriers by a mean of 0.16 eV (12% of their mean size). Going from the one k-point to the mesh moved 1309 barriers of voids and vacancies by a mean of 0.05 eV (5% of their mean size), and a 3×3×3 mesh then moved 16 voids' barriers by a mean of 0.02 eV (1% of their mean size). VASP's r²SCAN, on the same structures, differed from 23 barriers by a mean of 0.005 eV (0.5% of their mean size). The test of a top's order left 13 voids' barriers unchanged, 12 of them in metallic glasses. Three more, in trial cells of nitrides, gave no comparison, as the repeat found a lower start. No larger cell was tried.", "the_host": {"cells": "3 periodic cells with no surface, chosen from four or five for a low energy and no strong Bragg peak, though so small a cell can be partly ordered or demixed. Learned potentials quenched them from the melt (NEP89, under 1 GPa, at about 200 and 500 K/ps; PET-MAD-S 1.6 at about 300 K/ps), with springs to keep hot anions from pairing. The learned PET-MAD-S 1.6 annealed each briefly and kept whichever of 360 or more local disturbances, swaps of unlike atoms among them, lowered it, and r²SCAN relaxed it to about zero stress. Such a glass can still settle further, and a deposited film can be more porous, less pure or crystalline.", "atoms_in_a_cell": {"N": 56, "W": 56}, "in_r²SCAN_without_spin": {"density_g_cm3": 14.01, "one_cell's_rough_bulk_modulus_GPa": 280, "states_at_the_Fermi_level_per_eV_and_atom": 0.3, "mean_Bader_charges_e": {"N": -1.47, "W": 1.47}}}, "over_the_voids": {"solution_energy_eV": {"count": 6, "mean": {"r²SCAN": 2.2, "PBEsol": 1.57, "RPBE": 2.27}, "r²SCAN's_range": [0.89, 3.05], "r²SCAN's_standard_error": 0.34, "methods'_agreement_beyond_0.05_eV": {"on_each_member's_sign": {"agree": 5, "disagree": 1}, "on_each_pair's_order": {"agree": 14, "disagree": 1}}}, "barrier_eV": {"count": 6, "mean": {"r²SCAN": 2.65, "PBEsol": 2.69, "RPBE": 2.43}, "r²SCAN's_range": [0.92, 4.67], "r²SCAN's_standard_error": 0.53, "methods'_agreement_beyond_0.05_eV": {"on_each_member's_sign": {"agree": 6, "disagree": 0}, "on_each_pair's_order": {"agree": 14, "disagree": 1}}}, "top_over_the_element_eV": {"count": 6, "mean": {"r²SCAN": 4.85, "PBEsol": 4.26, "RPBE": 4.7}, "r²SCAN's_range": [3.42, 6.25], "r²SCAN's_standard_error": 0.43, "methods'_agreement_beyond_0.05_eV": {"on_each_member's_sign": {"agree": 6, "disagree": 0}, "on_each_pair's_order": {"agree": 13, "disagree": 1, "too_close_to_tell": 1}}}}, "voids": [{"cell": 1, "doubts": ["Some of these results are doubtful; see the notes after them."], "solution_energy_eV": {"r²SCAN": 2.95, "PBEsol": 2.43, "RPBE": 3.42}, "barrier_eV": {"r²SCAN": 1.74, "PBEsol": 1.98, "RPBE": 1.46}, "top_over_the_element_eV": {"r²SCAN": 4.69, "PBEsol": 4.41, "RPBE": 4.89}, "end_over_start_eV": {"r²SCAN": 1.71, "PBEsol": 1.99, "RPBE": 1.38}, "log10_of_the_hop's_rate_per_s": {"100 °C": {"r²SCAN": -10.6, "PBEsol": -13.8, "RPBE": -6.9, "spread": 6.9}, "400 °C": {"r²SCAN": 0.1, "PBEsol": -1.7, "RPBE": 2.2, "spread": 3.9}}, "in_r²SCAN": {"start's_distance_from_the_void_Å": 0.8, "at_the_start": {"neighbours": {"N": {"count": 1, "shortest_Å": 2.56, "mean_Å": 2.56}, "W": {"count": 7, "shortest_Å": 2.84, "mean_Å": 3.0}}, "charge_e": 0.03, "volume_Å³": 22.8, "moment_μB": 0.0, "atoms_near": "N -2.17 -1.12 0.78; W 2.50 -0.13 1.34; W -0.84 -2.64 0.66; N 1.66 -0.95 -2.12; W -0.26 1.16 2.60; N 0.81 2.61 -1.05; W 1.81 1.11 -2.07; W -0.90 2.87 0.04; W -0.18 -0.56 -3.00; N 1.26 -2.80 0.31; N -2.19 1.81 1.33; N -2.04 -0.99 -2.19; N 3.10 1.10 -0.19; W 2.12 2.55 0.81; N 0.39 2.95 1.74"}, "host_atoms_displaced_over_1_Å_at_the_start": {"N": 3, "W": 2}, "rise_in_the_cell's_pressure_on_insertion_GPa": 2.63, "estimated_change_at_a_relaxed_volume_eV": {"solution_energy": -0.09, "barrier": -0.32}, "at_the_top": {"neighbours": {"W": {"count": 6, "shortest_Å": 2.63, "mean_Å": 3.01}}, "charge_e": -0.01, "volume_Å³": 25.8, "moment_μB": 0.0, "atoms_near": "W 2.57 0.50 -0.17; N -2.55 -0.62 -0.42; W -1.41 -2.20 -0.52; W -0.82 1.94 1.67; N 0.91 -2.33 -1.01; N -2.01 0.29 2.13; W -0.33 -0.14 3.18; N -2.34 2.21 -0.01; N 0.89 1.45 2.80; W 2.49 -2.36 0.25; N 0.05 3.41 0.49; W 1.76 2.93 -0.49; N 2.49 1.49 -1.91; N 1.10 -0.43 -3.34"}, "moving_most_across_the_top": "the guest", "at_the_end": {"neighbours": {"N": {"count": 1, "shortest_Å": 2.61, "mean_Å": 2.61}, "W": {"count": 5, "shortest_Å": 2.62, "mean_Å": 2.8}}, "charge_e": 0.03, "volume_Å³": 24.9, "moment_μB": 0.0}, "jump_Å": 1.99, "neighbours_left_behind": 5, "other_atoms_that_moved_over_1_Å": [], "band": [[0.0, 0.0], [0.1, 0.09], [0.2, 0.42], [0.3, 0.81], [0.6, 1.09], [0.8, 1.43], [1.1, 1.67], [1.4, 1.75], [1.7, 1.72], [1.9, 1.67], [2.0, 1.66]], "proposed_paths_that_gave_no_band": 1, "moved_with_spin": false, "rise_in_the_cell's_pressure_from_start_to_top_GPa": 2.81}, "notes_on_the_results": {"doubts": ["The end lies under 0.05 eV below the top, on the band or in the single points, so the guest may fall straight back."]}}, {"cell": 1, "solution_energy_eV": {"r²SCAN": 2.21, "PBEsol": 1.65, "RPBE": 2.27}, "barrier_eV": {"PBEsol": 2.99, "RPBE": 2.84}, "top_over_the_element_eV": {"PBEsol": 4.63, "RPBE": 5.11}, "end_over_start_eV": {"PBEsol": 2.21, "RPBE": 1.8}, "log10_of_the_hop's_rate_per_s": {"100 °C": {"r²SCAN": -30.3, "PBEsol": -27.5, "RPBE": -25.5, "spread": 4.8}, "400 °C": {"r²SCAN": -10.8, "PBEsol": -9.2, "RPBE": -8.1, "spread": 2.7}}, "host_settled_in_another_run_by_eV": {"r²SCAN": 0.18}, "in_r²SCAN": {"start's_distance_from_the_void_Å": 3.7, "at_the_start": {"neighbours": {"W": {"count": 6, "shortest_Å": 2.79, "mean_Å": 3.08}}, "charge_e": 0.38, "volume_Å³": 24.6, "moment_μB": 0.0, "atoms_near": "N 0.12 2.64 -0.71; W 1.10 -2.38 -0.94; N -0.26 -2.73 0.58; N -0.57 0.12 2.76; W -1.32 -1.56 2.01; N -0.39 -0.02 -2.86; W -0.82 1.76 -2.27; W 2.92 -0.30 0.64; N 2.74 0.98 -0.96; N -2.46 1.72 -1.09; W 1.99 2.70 0.09; N -2.92 -1.57 0.77; N -1.80 2.48 1.62; W 1.30 -2.68 1.82; W -0.30 2.17 2.83"}, "host_atoms_displaced_over_1_Å_at_the_start": {"N": 4, "W": 2}, "rise_in_the_cell's_pressure_on_insertion_GPa": 3.79, "estimated_change_at_a_relaxed_volume_eV": {"solution_energy": -0.2, "barrier": -0.17}, "at_the_top": {"neighbours": {"N": {"count": 1, "shortest_Å": 2.2, "mean_Å": 2.2}, "W": {"count": 7, "shortest_Å": 2.86, "mean_Å": 3.2}}, "charge_e": 0.69, "volume_Å³": 21.5, "moment_μB": 0.0}, "moving_most_across_the_top": "N, 2.9 Å from the guest", "at_the_end": {"neighbours": {"N": {"count": 1, "shortest_Å": 2.2, "mean_Å": 2.2}, "W": {"count": 9, "shortest_Å": 2.93, "mean_Å": 3.28}}, "charge_e": 0.6, "volume_Å³": 21.6, "moment_μB": 0.0}, "jump_Å": 3.11, "neighbours_left_behind": 4, "other_atoms_that_moved_over_1_Å": ["N 1.9", "N 1.8", "N 1.3", "W 1.3", "W 1.0"], "band": [[0.0, 0.0], [0.2, 0.1], [1.2, 2.42], [1.6, 2.52], [2.0, 2.61], [3.1, 3.17], [3.1, 2.32]], "other_bands'_tops_eV": ["3.28"], "moved_with_spin": false, "rise_in_the_cell's_pressure_from_start_to_top_GPa": 1.37}}, {"cell": 2, "doubts": ["Some of these results are doubtful; see the notes after them."], "solution_energy_eV": {"r²SCAN": 2.5, "PBEsol": 1.91, "RPBE": 2.7}, "barrier_eV": {"r²SCAN": 0.92, "PBEsol": 0.89, "RPBE": 0.88}, "top_over_the_element_eV": {"r²SCAN": 3.42, "PBEsol": 2.8, "RPBE": 3.58}, "end_over_start_eV": {"r²SCAN": 0.86, "PBEsol": 0.84, "RPBE": 0.81}, "log10_of_the_hop's_rate_per_s": {"100 °C": {"r²SCAN": 0.5, "PBEsol": 0.9, "RPBE": 1.0, "spread": 0.5}, "400 °C": {"r²SCAN": 6.3, "PBEsol": 6.5, "RPBE": 6.5, "spread": 0.2}}, "host_settled_by_eV": {"r²SCAN": 1.0}, "in_r²SCAN": {"start's_distance_from_the_void_Å": 2.2, "at_the_start": {"neighbours": {"N": {"count": 3, "shortest_Å": 2.38, "mean_Å": 2.5}, "W": {"count": 6, "shortest_Å": 2.79, "mean_Å": 3.07}}, "charge_e": 0.77, "volume_Å³": 21.0, "moment_μB": 0.0, "atoms_near": "N 1.96 -1.34 -0.14; N 0.36 2.13 1.27; N -0.65 -2.53 -0.27; N -1.07 0.45 -2.50; W -2.01 -1.38 -1.35; W -1.03 0.89 2.44; W 1.01 2.53 -0.62; N -2.26 1.77 1.03; N -2.95 -0.79 0.43; N 2.36 1.39 -1.49; N 1.05 -1.52 -2.63; W 0.88 0.78 -3.09; W 1.06 -3.08 0.70; N -0.94 -1.01 3.10; W 2.77 -0.57 -1.89; N 1.50 -2.17 2.41"}, "host_atoms_displaced_over_1_Å_at_the_start": {"N": 5, "W": 4}, "rise_in_the_cell's_pressure_on_insertion_GPa": 2.21, "estimated_change_at_a_relaxed_volume_eV": {"solution_energy": -0.13, "barrier": 0.03}, "at_the_top": {"neighbours": {"N": {"count": 4, "shortest_Å": 2.26, "mean_Å": 2.4}, "W": {"count": 7, "shortest_Å": 2.82, "mean_Å": 3.26}}, "charge_e": 1.19, "volume_Å³": 20.3, "moment_μB": 0.0, "atoms_near": "N -1.00 2.01 -0.26; N 0.54 0.09 2.25; N 0.90 -1.65 -1.67; N 0.36 -2.27 1.03; N 2.69 -0.26 0.79; W -2.52 0.84 0.96; N -2.14 -1.09 1.66; W 2.49 -1.81 -0.55; N 0.95 1.14 -2.85; W -0.28 2.47 -2.09; W -0.16 -3.18 -0.79; W 1.97 -1.37 2.42; N -1.76 -2.38 -1.75; W 0.25 3.39 0.68; W 3.27 0.99 -0.65; N 2.37 2.63 0.04"}, "moving_most_across_the_top": "N, 5.6 Å from the guest", "at_the_end": {"neighbours": {"N": {"count": 4, "shortest_Å": 2.29, "mean_Å": 2.4}, "W": {"count": 7, "shortest_Å": 2.82, "mean_Å": 3.27}}, "charge_e": 1.2, "volume_Å³": 20.2, "moment_μB": 0.0}, "jump_Å": 2.03, "neighbours_left_behind": 4, "other_atoms_that_moved_over_1_Å": [], "band": [[0.0, 0.0], [0.3, 0.14], [0.8, 0.36], [1.4, 0.26], [1.6, 0.28], [1.8, 0.44], [1.9, 0.85], [2.0, 0.8]], "other_bands'_tops_eV": ["0.94"], "proposed_paths_that_gave_no_band": 1, "moved_with_spin": false, "rise_in_the_cell's_pressure_from_start_to_top_GPa": -0.36}, "notes_on_the_results": {"doubts": ["The motion across the top is chiefly that of other atoms, so the barrier of the hopping atom's own step may differ.", "The host settled by 1.0 eV around this guest, so its cell is no longer quite the one that other guests met."]}}, {"cell": 2, "solution_energy_eV": {"r²SCAN": 0.89, "PBEsol": -0.05, "RPBE": 0.65}, "barrier_eV": {"r²SCAN": 3.04, "PBEsol": 2.43, "RPBE": 2.72}, "top_over_the_element_eV": {"r²SCAN": 3.93, "PBEsol": 2.37, "RPBE": 3.37}, "end_over_start_eV": {"r²SCAN": 2.63, "PBEsol": 1.97, "RPBE": 2.44}, "log10_of_the_hop's_rate_per_s": {"100 °C": {"r²SCAN": -28.2, "PBEsol": -19.9, "RPBE": -23.9, "spread": 8.3}, "400 °C": {"r²SCAN": -9.6, "PBEsol": -5.0, "RPBE": -7.2, "spread": 4.6}}, "in_r²SCAN": {"start's_distance_from_the_void_Å": 0.9, "at_the_start": {"neighbours": {"W": {"count": 9, "shortest_Å": 2.75, "mean_Å": 3.15}}, "charge_e": 0.19, "volume_Å³": 22.7, "moment_μB": 0.0, "atoms_near": "N -0.52 2.61 -0.13; N 1.14 -0.75 -2.35; W 0.84 0.18 2.61; W -0.97 -2.59 0.18; W -2.79 -0.38 -0.20; N 1.24 2.03 1.81; N 2.15 1.97 -1.01; W -1.79 -1.29 2.24; W -0.76 -0.70 -3.01; N -2.73 0.51 1.69; W 2.79 0.25 -1.75; W -2.27 2.40 0.66; N 2.76 -0.32 2.01; N -0.60 -2.78 -1.94; W 3.03 1.41 0.85; N -2.63 -0.39 -2.20; N -0.74 1.42 -3.13; W 1.39 -2.72 -1.75; N 3.02 -1.69 -0.89; W 1.26 3.34 0.16"}, "host_atoms_displaced_over_1_Å_at_the_start": {"N": 4, "W": 6}, "rise_in_the_cell's_pressure_on_insertion_GPa": 4.27, "estimated_change_at_a_relaxed_volume_eV": {"solution_energy": -0.3, "barrier": -0.03}, "at_the_top": {"neighbours": {"N": {"count": 2, "shortest_Å": 2.35, "mean_Å": 2.43}, "W": {"count": 7, "shortest_Å": 3.03, "mean_Å": 3.23}}, "charge_e": 0.89, "volume_Å³": 23.2, "moment_μB": 0.0, "atoms_near": "N -0.24 -1.13 -2.05; N -0.17 1.21 2.20; N 2.53 0.29 0.85; N 0.95 2.58 0.33; N 1.65 -2.32 -0.52; W -0.97 2.75 0.81; W 1.04 0.14 -2.93; W 1.65 1.73 2.04; W -0.31 -2.98 -0.97; N -2.78 0.70 -1.39; N -2.17 -2.35 -0.46; W -2.08 0.84 2.42; N -3.13 -0.27 1.04; N 2.68 -0.48 -1.97; W -1.94 -0.37 -2.80; W -2.31 -2.12 1.51"}, "moving_most_across_the_top": "the guest", "at_the_end": {"neighbours": {"N": {"count": 2, "shortest_Å": 2.37, "mean_Å": 2.38}, "W": {"count": 5, "shortest_Å": 2.71, "mean_Å": 3.09}}, "charge_e": 0.83, "volume_Å³": 23.6, "moment_μB": 0.0}, "jump_Å": 3.12, "neighbours_left_behind": 8, "other_atoms_that_moved_over_1_Å": ["W 1.4", "N 1.3", "N 1.2"], "band": [[0.0, 0.0], [0.2, 0.45], [0.2, 0.62], [0.6, 0.61], [0.6, 0.18], [0.5, 0.59], [0.6, 0.92], [1.0, 1.77], [1.8, 2.48], [2.4, 3.08], [3.1, 2.64]], "other_bands'_tops_eV": ["3.25 (unfinished)", "4.00 (unfinished)"], "moved_with_spin": false, "rise_in_the_cell's_pressure_from_start_to_top_GPa": 0.23}}, {"cell": 3, "solution_energy_eV": {"r²SCAN": 3.05, "PBEsol": 2.47, "RPBE": 3.11}, "barrier_eV": {"r²SCAN": 2.34, "PBEsol": 2.65, "RPBE": 2.17}, "top_over_the_element_eV": {"r²SCAN": 5.38, "PBEsol": 5.13, "RPBE": 5.28}, "end_over_start_eV": {"r²SCAN": 1.77, "PBEsol": 2.03, "RPBE": 1.64}, "log10_of_the_hop's_rate_per_s": {"100 °C": {"r²SCAN": -18.7, "PBEsol": -23.0, "RPBE": -16.4, "spread": 6.6}, "400 °C": {"r²SCAN": -4.4, "PBEsol": -6.7, "RPBE": -3.1, "spread": 3.6}}, "in_r²SCAN": {"start's_distance_from_the_void_Å": 1.5, "at_the_start": {"neighbours": {"W": {"count": 7, "shortest_Å": 2.79, "mean_Å": 2.95}}, "charge_e": 0.11, "volume_Å³": 21.4, "moment_μB": 0.0}, "host_atoms_displaced_over_1_Å_at_the_start": {"N": 1}, "rise_in_the_cell's_pressure_on_insertion_GPa": 4.26, "estimated_change_at_a_relaxed_volume_eV": {"solution_energy": -0.27, "barrier": -0.25}, "at_the_top": {"neighbours": {"N": {"count": 1, "shortest_Å": 2.58, "mean_Å": 2.58}, "W": {"count": 9, "shortest_Å": 2.75, "mean_Å": 3.06}}, "charge_e": 0.35, "volume_Å³": 20.3, "moment_μB": 0.0, "atoms_near": "N 0.60 -1.26 -2.17; N -2.50 0.66 -0.80; N 1.00 -2.51 0.28; W 2.45 1.24 0.14; W -2.03 1.51 1.11; N 1.66 0.48 2.27; N -0.86 2.73 -0.13; W 1.76 -1.46 1.82; W -1.62 -0.94 -2.28; W 2.32 -1.55 -1.06; N -1.88 -0.45 2.34; W -0.23 0.52 3.02; W 0.01 2.52 -1.96; N -0.83 0.90 -3.02; W 1.50 0.66 -2.92; W -0.03 2.98 1.89"}, "moving_most_across_the_top": "N, 2.8 Å from the guest", "at_the_end": {"neighbours": {"W": {"count": 9, "shortest_Å": 2.73, "mean_Å": 3.01}}, "charge_e": 0.08, "volume_Å³": 21.6, "moment_μB": 0.0}, "jump_Å": 2.41, "neighbours_left_behind": 4, "other_atoms_that_moved_over_1_Å": ["N 2.2", "N 1.4", "N 1.3", "W 1.3"], "band": [[0.0, 0.0], [0.3, 0.41], [0.5, 1.6], [0.6, 1.62], [0.8, 1.51], [1.5, 1.63], [1.8, 1.92], [2.0, 2.02], [2.0, 2.39], [1.9, 1.65], [2.4, 1.82]], "band's_warnings": ["neb_end_point"], "moved_with_spin": false, "rise_in_the_cell's_pressure_from_start_to_top_GPa": 1.65}}, {"cell": 3, "solution_energy_eV": {"r²SCAN": 1.58, "PBEsol": 1.02, "RPBE": 1.47}, "barrier_eV": {"r²SCAN": 4.67, "PBEsol": 5.18, "RPBE": 4.48}, "top_over_the_element_eV": {"r²SCAN": 6.25, "PBEsol": 6.2, "RPBE": 5.95}, "end_over_start_eV": {"r²SCAN": 4.24, "PBEsol": 4.56, "RPBE": 4.08}, "log10_of_the_hop's_rate_per_s": {"100 °C": {"r²SCAN": -50.2, "PBEsol": -57.0, "RPBE": -47.5, "spread": 9.5}, "400 °C": {"r²SCAN": -21.8, "PBEsol": -25.6, "RPBE": -20.4, "spread": 5.2}}, "in_r²SCAN": {"start's_distance_from_the_void_Å": 1.4, "at_the_start": {"neighbours": {"W": {"count": 6, "shortest_Å": 3.01, "mean_Å": 3.19}}, "charge_e": 0.41, "volume_Å³": 25.0, "moment_μB": 0.0}, "host_atoms_displaced_over_1_Å_at_the_start": {"N": 4, "W": 3}, "rise_in_the_cell's_pressure_on_insertion_GPa": 6.52, "estimated_change_at_a_relaxed_volume_eV": {"solution_energy": -0.63, "barrier": -1.2}, "at_the_top": {"neighbours": {"W": {"count": 5, "shortest_Å": 2.7, "mean_Å": 2.8}}, "charge_e": -0.08, "volume_Å³": 26.4, "moment_μB": 0.0}, "moving_most_across_the_top": "the guest", "at_the_end": {"neighbours": {"W": {"count": 6, "shortest_Å": 2.7, "mean_Å": 2.91}}, "charge_e": 0.01, "volume_Å³": 24.5, "moment_μB": 0.0}, "jump_Å": 3.04, "neighbours_left_behind": 4, "other_atoms_that_moved_over_1_Å": ["W 1.7", "N 1.6", "W 1.2", "N 1.1", "W 1.0"], "band": [[0.0, 0.0], [0.6, 1.16], [0.7, 1.73], [0.9, 3.45], [1.8, 4.72], [2.4, 5.01], [2.6, 4.65], [2.8, 4.21], [3.0, 3.73], [2.9, 4.27], [3.0, 4.6]], "band's_warnings": ["neb_end_point"], "proposed_paths_that_gave_no_band": 5, "moved_with_spin": false, "rise_in_the_cell's_pressure_from_start_to_top_GPa": 4.61}}], "run_times": ["a search for paths on the learned potential PET-MAD-S 1.6 (113 atoms): 4,650 s on 16 vCPUs (Intel Xeon).", "r²SCAN relaxations and elastic bands in our DFT code, for a guest in a void, 4 runs (113 atoms): 15 to 134 s each on one H100.", "searches for saddles and their ends with a learned potential, and not DFT, 6 runs (113 atoms): 24 to 130 s each on one shared H100.", "a search for paths on the learned potential PET-MAD-S 1.6, 4 runs (113 atoms): 2,055 to 3,833 s each on 4 vCPUs (AMD EPYC).", "searches for lower electronic states, and single points in r²SCAN, PBEsol and RPBE, in our DFT code, 6 runs (112 to 113 atoms): 29 to 88 s each on one H100.", "r²SCAN relaxations and elastic bands in our DFT code, for a guest in a void, 8 runs (112 to 113 atoms): 359 to 4,240 s each on 16 vCPUs (AMD EPYC, AMD EPYC 9755, Intel Xeon, Intel Xeon 6975P-C).", "searches for lower electronic states, and single points in r²SCAN, PBEsol and RPBE, in our DFT code, 3 runs (113 atoms): 2,312 to 3,437 s each on 16 vCPUs (Intel Xeon).", "r²SCAN relaxation of an element's crystal in our DFT code (2 atoms): 18 s on 8 vCPUs (AMD EPYC).", "PBEsol relaxation of an element's crystal in our DFT code (2 atoms): 12 s on 8 vCPUs (AMD EPYC).", "RPBE relaxation of an element's crystal in our DFT code (2 atoms): 13 s on 8 vCPUs (AMD EPYC).", "searches for lower electronic states, and single points in r²SCAN, PBEsol and RPBE, in our DFT code (112 atoms): 30 s on one H200."]}